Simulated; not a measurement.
{"formula": "TlPr(SeO3)2", "space_group": "C2/c", "property": "effective masses", "method": {"name": "r²SCAN without spin–orbit coupling or phonons, as the bare bands' conductivity masses, averaged over each edge's carriers at 300 K", "program": "Our DFT code and BoltzTraP2 26.3.1", "known_error": "We have no test with 4f electrons in the core, and in our tests against HSE06 with spin–orbit coupling, r²SCAN's mean masses were 8% off for the electrons of 12 semiconductors and 13% off for the holes of nine, which were mostly too light."}, "notes": ["A carrier's mass is the harmonic mean over directions.", "The distance to the next band is the least at one k-point, among the states within 0.1 eV of the edge.", "Spin–orbit coupling on its heavy atoms can change the masses markedly.", "Real 4f levels, which are left out, can lie within the gap, and then take the place of a band edge.", "Coordinates of k are in the reciprocal axes of the conventional cell.", "The remaining notes are on the crystal's structure and ground state.", "Pr is calculated as trivalent, with its 4f electrons held in the core, so their moment and levels are left out. Its PAW file is pslibrary's, regenerated with an added f projector that was set by agreement with VASP.", "Pr's filled 4f level can really lie above the anions' bands, and narrow the gap greatly.", "The gap in r²SCAN is usually too narrow, unless a real 4f level lies inside it.", "The ground state's values with spin–orbit coupling are our DFT code's without it, plus the changes that VASP finds in r²SCAN, since our DFT code can't add it with our PAW files that hold 4f electrons in the core."], "structure": {"cell": {"a": 8.682, "b": 10.795, "c": 7.788, "beta": 107.72}, "sites": [["Tl", "4e", 0, 0.1596, 0.25], ["Pr", "4e", 0, 0.5564, 0.25], ["Se", "8f", 0.2052, 0.1244, 0.8014], ["O", "8f", 0.0921, 0.3871, 0.0722], ["O", "8f", 0.1873, 0.2747, 0.7394], ["O", "8f", 0.2252, 0.0471, 0.6205]], "relaxed_in": "r²SCAN", "starting_structure": "a calculated one from the Alexandria database"}, "values": {"electron_mass_mₑ": 1.3, "electron_masses_by_direction_mₑ": {"at 9° from the normal to the bc plane": 1.0, "along b": 1.1, "at 9° from c": 2.3}, "electron_density_of_states_mass_mₑ": 2.0, "effective_density_of_conduction_states_at_300_K_per_cm3": 7.2e+19, "conduction_bottom_at": "near k = (0.34, 0, −0.35)", "distance_to_the_next_conduction_band_eV": 0.22, "hole_mass_mₑ": 3.0, "hole_masses_by_direction_mₑ": {"at 4° from a": 2.0, "along b": 2.1, "at 4° from the normal to the ab plane": 21}, "hole_density_of_states_mass_mₑ": 7.3, "effective_density_of_valence_states_at_300_K_per_cm3": 5e+20, "valence_top_at": "near k = (0.34, 0, −0.35)", "distance_to_the_next_valence_band_eV": 0.0}, "ground_state": {"method": "r²SCAN", "program": "our DFT code", "energy_above_hull_meV_per_atom": 10, "magnetic_order_without_4f_moments": "none"}, "run_times": {"this_property": ["Our DFT code, r²SCAN single point with band energies, 5 runs (20 atoms, 32 k-points): from 15 s (bands at 320 k-points) to 30 s (bands at 265 k-points) on 16 vCPUs, summing to 1.9 min.", "Our DFT code, r²SCAN single point with band energies (20 atoms, 32 k-points, bands at 2 k-points): 20 s on 4 vCPUs (Intel Xeon).", "BoltzTraP2, band interpolation and Boltzmann transport (20 atoms, 7 bands, 562 irreducible k-points): 5 s on 4 vCPUs (AMD EPYC).", "Together these used 32 vCPU-minutes."]}}